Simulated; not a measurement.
{"formula": "TlAgBaCl6", "space_group": "P312", "property": "spin–orbit splittings at the band edges", "method": {"name": "r²SCAN with spin–orbit coupling", "program": "dft", "known_error": "In our tests on 11 semiconductors with no atom heavier than tellurium, r²SCAN's split-off energies were typically 5% under the measured ones (in Carrier and Wei, arXiv:cond-mat/0403409), while its gaps are usually too narrow, and its spin splittings have had only one test against measurement (Sakano et al., arXiv:1205.3005)."}, "notes": ["The bands, and so the gap, were made self-consistent with spin–orbit coupling, with no atom moved.", "Coordinates of k are in the reciprocal axes of the conventional cell.", "The remaining notes are on the crystal's structure and ground state.", "r²SCAN+rVV10 puts Cu's and Ag's filled d levels too high, so such a compound's gap is typically 1 to 2 eV too narrow, and can close."], "values": {"r²SCAN_gap_without_the_coupling_eV": 1.39, "r²SCAN_gap_with_the_coupling_eV": 1.38, "valence_top_at": "near k = (0.67, −0.33, 0.17)", "conduction_bottom_at": "Γ", "valence_spin_splitting_meV": 7, "conduction_spin_splitting_meV": 0, "conduction_spin_splitting_coefficient_α_eV_Å": "under 0.05"}, "structure": {"cell": {"a": 6.88, "c": 6.513}, "sites": [["Tl", "1a", 0, 0, 0], ["Ag", "1c", "1/3", "2/3", 0], ["Ba", "1f", "2/3", "1/3", 0.5], ["Cl", "6l", 0.0268, 0.3208, 0.7677]], "relaxed_in": "r²SCAN+rVV10", "starting_structure": "a calculated one from the Alexandria database"}, "ground_state": {"method": "r²SCAN+rVV10", "program": "dft", "energy_above_hull_meV_per_atom": 51, "magnetic_order": "none"}, "notes_on_the_results": {"notes": ["Without the coupling, neither edge is a threefold level that lies clear of the other bands, so no split-off energy is given.", "Spins at the valence edge: the band's two branches lie 7.3 meV apart. The edge is a valley away from the k-points at which time reversal makes them meet, so it has no linear coefficient. Of such points the band comes nearest to the edge at A, 35 meV lower, near which its branches part by 2αk, with α of 0.24 eV Å along [0 0 1] and next to nothing across it.", "Spins at the conduction edge: the band's two branches lie within 1 meV of each other. Near Γ they have no splitting that is linear in k, or one with a coefficient under 0.05 eV Å. The fit gives about 0.005, which is too small to be resolved here.", "The remaining notes are on the crystal's structure and ground state.", "The crystal's relaxation began in space group C2 with 9 atoms in the primitive cell, and ended within 0.03 Å of the higher symmetry of space group P312."]}, "run_times": {"this_property": ["r²SCAN single point, 2 runs (9 atoms): 15 s (32 k-points) and 38 s (144 k-points) on 4 vCPUs (Intel Xeon).", "r²SCAN single point with band energies, 3 runs (9 atoms, 32 k-points): from 22 s (bands at 27 k-points) to 36 s (bands at 79 k-points) on 4 vCPUs (Intel Xeon), summing to 80 s.", "r²SCAN+SOC single point with band energies (9 atoms, 32 k-points, with a search for the band edges over many further k-points): 54 s on 16 vCPUs (Intel Xeon).", "Together these used 23 vCPU-minutes."]}}